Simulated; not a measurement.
{"formula": "TlScSiS4", "space_group": "P2_1/m", "property": "refractive index and optical absorption", "method": {"name": "r²SCAN by independent particles, moved to HSE06's gap, without excitons, local fields, phonons or spin–orbit coupling", "program": "dft", "known_error": "In our tests on 54 crystals with direct gaps over 1.2 eV, it missed the refractive index measured below the gap by 3% on average, while Abbe numbers were about a quarter too high, and absorption near the edge was often only half the measured."}, "notes": ["If p, d or f levels of Tl form a band edge, spin–orbit coupling mixes them, which can brighten a weak or forbidden transition, though not one that parity forbids, and can shrink the spread between polarisations.", "The onsets share the error of HSE06's gap. In our tests on 150 semiconductors to which it gave 1 to 4 eV, HSE06 missed the measured gap by 0.3 eV on average, and was up to about 1 eV too narrow in ionic ones.", "Coordinates of k are in the reciprocal axes of the conventional cell.", "The remaining notes are on the crystal's structure and ground state.", "The gap in r²SCAN is typically 20 to 30% too narrow, by our tests."], "caution": "Some of these results are doubtful; see the notes after them.", "values": {"refractive_index_at_long_wavelengths": 2.43, "electronic_permittivity": 5.88, "refractive_index_at_589_nm": 2.57, "refractive_index_at_589_nm_by_polarisation": {"at 36° from a": 2.53, "along b": 2.54, "at 17° from c": 2.63}, "birefringence_at_long_wavelengths": 0.089, "birefringence_at_589_nm": 0.091, "abbe_number": 13, "onset_of_direct_absorption_at_1_per_μm_eV": 3.19, "onset_above_band_gap_eV": 0.25, "onset_of_direct_absorption_at_10_per_μm_eV": 3.8, "direct_absorption_at_589_nm_per_μm": 0, "efficiency_of_an_ideal_solar_cell_0.5_μm_thick_by_direct_absorption_percent": 3.0}, "structure": {"cell": {"a": 6.153, "b": 6.546, "c": 8.621, "beta": 108.23}, "sites": [["Tl", "2e", 0.2471, 0.25, 0.0625], ["Sc", "2e", 0.2221, 0.25, 0.5493], ["Si", "2e", 0.7688, 0.25, 0.6624], ["S", "2e", 0.546, 0.25, 0.4218], ["S", "2e", 0.5701, 0.25, 0.8204], ["S", "4f", 0.0029, 0.0008, 0.697]], "relaxed_in": "r²SCAN", "starting_structure": "a calculated one from the Alexandria database"}, "ground_state": {"method": "r²SCAN", "program": "dft", "energy_above_hull_meV_per_atom": 34, "magnetic_order": "none"}, "notes_on_the_results": {"notes": ["Every transition is moved up by 0.68 eV, which makes the least direct gap 2.97 eV, as in HSE06. The band gap in HSE06 is 2.94 eV, and without phonons nothing is absorbed between the two.", "The transition across r²SCAN's least direct gap, at a point near k = (0.14, 0, −0.31), is weak: its Kane energy 2|p|²/m is 0.02 eV, as a mean over polarisations. The first transition at that point whose mean Kane energy is 1 eV or more lies 2.12 eV higher.", "Some polarisation reaches 1 per μm at 3.11 eV, and at 3.60 eV all of them do, a spread of 0.50 eV. The first polarisation lies along b and the last perpendicular to the ab plane, 90° apart.", "Up to 10 eV, the mean ε₂, smoothed by 0.1 eV, has a peak of 8.6 at 5.9 eV.", "Sunlight (AM1.5G) offers 2.2 mA/cm² above the band gap of 2.94 eV, of which a film 500 nm thick on a mirror, with no reflection at its front, absorbs 1.3. With only the radiative loss of a perfect absorber with that gap, a film's efficiency would be 3.0%.", "Spin–orbit coupling, which is left out, narrows the least direct gap by 0.08 eV, and may move the onsets by as much."]}, "run_times": {"this_property": ["HSE06 single point with band energies (14 atoms, 30 k-points, bands at 9 k-points): 19 s on 16 vCPUs (Intel Xeon).", "r²SCAN single point with independent-particle optics (14 atoms, 60 k-points, 124 bands, k·p interpolation between the k-points): 2.0 min on 4 vCPUs (Intel Xeon).", "r²SCAN single point with independent-particle optics (14 atoms, 60 k-points, 1 k-point for the optics, 35 empty bands): 42 s on 4 vCPUs (Intel Xeon).", "Together these used 16 vCPU-minutes."]}}